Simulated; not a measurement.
{"formula": "BaTi5O11", "space_group": "P2_1/c", "property": "point defect", "of": {"defect": "interstitial O"}, "method": {"name": "DD-RSH-CAM supercell at one k-point, with the atoms relaxed from where r²SCAN left them after a search in PBEsol, and corrected for its size, with r²SCAN's changes of energy in a larger supercell of 272 atoms", "program": "VASP 6.6.1, with our DFT code for the band gap and the permittivities, and pydefect 0.10.1 for the correction", "known_error": "This sort of defect wasn't checked systematically, but donors' levels deeper than 0.1 eV were 0.4 eV from measured ones on average, and anion vacancies' 0.2 eV; those tests had no larger supercell and no relaxation in the hybrid."}, "notes": ["Charges from +4 to −2 were calculated, in a supercell of 136 atoms whose images lie 9.9 Å apart. There, at one mean-value k-point, away from Γ, VASP relaxed 143 defect structures with PBEsol, and then, with r²SCAN, the best at each charge that the defect held. A relaxation stops, often at its first step in the second functional, once it is predicted to gain under 4 meV more in the first or 8 meV in the second, and that gain is counted. One that runs out of steps may have up to 50 meV left. The size correction (after Kumagai and Oba) uses a static permittivity of 41 to 60 by axis.", "Each charge's spin was chosen at a k-point that splits degenerate levels, and in PBEsol unless another came close there, so a higher one may be the true one. Only its likeliest places were calculated, so a lower one may have been missed. Only the nearest neighbours are listed, so longer bonds may be left out.", "The remaining notes are on the crystal's structure and ground state.", "In a wide-gap oxide of Ti, V, Nb, Ta, Mo or W, the gap in r²SCAN is typically 0 to 15% below the measured edge of absorption, by our tests."], "values": {"host_band_gap_eV": 5.53, "stable_charges": [4, 3, 1, 0, -2], "further_charges_may_be_stable": true, "transition_levels": [{"charges": "+4/+3", "above_valence_band_eV": 1.72, "below_conduction_band_eV": 3.8}, {"charges": "+3/+1", "above_valence_band_eV": 2.03, "below_conduction_band_eV": 3.5}, {"charges": "+1/0", "above_valence_band_eV": 2.39, "below_conduction_band_eV": 3.14}, {"charges": "0/-2", "above_valence_band_eV": 3.39, "below_conduction_band_eV": 2.14}]}, "structure": {"cell": {"a": 7.545, "b": 14.091, "c": 9.939, "beta": 130.28}, "sites": [["Ba", "4e", 0.0344, 0.0823, 0.2346], ["Ti", "4e", 0.0239, 0.661, 0.6559], ["Ti", "4e", 0.2395, 0.1758, 0.6894], ["Ti", "4e", 0.295, 0.6611, 0.0512], ["Ti", "4e", 0.4764, 0.5095, 0.7314], ["Ti", "4e", 0.4906, 0.1743, 0.07], ["O", "4e", 0.0195, 0.6037, 0.84], ["O", "4e", 0.0123, 0.7477, 0.0063], ["O", "4e", 0.2114, 0.5716, 0.6713], ["O", "4e", 0.2346, 0.2394, 0.8709], ["O", "4e", 0.2474, 0.0871, 0.0254], ["O", "4e", 0.2666, 0.7412, 0.8749], ["O", "4e", 0.2809, 0.0833, 0.5835], ["O", "4e", 0.2991, 0.5909, 0.2281], ["O", "4e", 0.4799, 0.2412, 0.2428], ["O", "4e", 0.4988, 0.0979, 0.9119], ["O", "4e", 0.5063, 0.5745, 0.1065]], "relaxed_in": "r²SCAN", "starting_structure": "a measured one from the Crystallography Open Database"}, "ground_state": {"method": "r²SCAN", "program": "our DFT code", "energy_above_hull_meV_per_atom": 1, "magnetic_order": "none"}, "notes_on_the_results": {"notes": ["VASP then relaxed the perfect cell and eight of the defect's structures in DD-RSH-CAM, on the same lattice. The perfect cell's atoms moved by up to 0.11 Å, which gained 0.82 eV, and the defect's structures were given the same moves beforehand. The valence-band top is the perfect cell's highest level, moved by r²SCAN's step from its k-point to the true top. The gap of 5.53 eV is DD-RSH-CAM's by our DFT code on r²SCAN's structure, plus the 0.17 eV by which relaxing widened it at the cell's k-point. DD-RSH-CAM's share of exact exchange falls from 100% at short range to 18% at long range, which is the inverse of the crystal's electronic permittivity, and is half way between at 0.3 Å. Where a band edge is made of d levels whose shell isn't full, DD-RSH-CAM's gap can be far too wide: by 1 to 3 eV in the monoxides from MnO to NiO (Liu et al., 2020, J. Phys.: Condens. Matter 32, 015502). In our tests it is 0.7 eV too wide in TiO₂, whose shell is empty, and in LiCoO₂, whose cobalt has no moment, it is 6.5 eV where HSE06 gives 4.2.", "With r²SCAN, VASP also relaxed the states that are stable or nearly so in a larger supercell, of 272 atoms whose images lie 15.3 Å apart, and corrected them likewise. That changed their energies by −0.03 eV at +4, −0.03 eV at +3, +0.02 eV at +2, 0.00 eV at +1, −0.01 eV at 0, −0.01 eV at −1 and +0.01 eV at −2. DD-RSH-CAM wasn't run in that cell, and its energies at those charges are given the same changes.", "As the Fermi level rises through the gap, the defect's charge goes from +4 to +3, then +1, then 0, then −2. (+4/+3) lies 1.72 eV above the valence-band top and 3.80 eV below the conduction-band bottom. (+3/+1) lies 2.03 eV above the valence-band top and 3.50 eV below the conduction-band bottom. It takes more than one electron at once, but there the charge +2 lies 0.07 eV higher, so near that a negative U isn't shown. (+1/0) lies 2.39 eV above the valence-band top and 3.14 eV below the conduction-band bottom. (0/−2) lies 3.39 eV above the valence-band top and 2.14 eV below the conduction-band bottom. It takes more than one electron at once (negative U), and there the charge −1 lies 0.29 eV higher.", "Counting from the valence-band top, the study from r²SCAN's energies, in HSE06's gap of 4.3 eV, has (+4/+3) at 0.84 eV; (+3/0) at 1.32 eV; (0/−2) at 2.63 eV. That puts (+4/+3) 3.45 eV, (+3/0) 2.97 eV and (0/−2) 1.65 eV below HSE06's conduction-band bottom.", "At a charge of −2, it has 2 Ti at 1.86 Å, 1 O at 2.19 Å and 1 Ba at 2.48 Å, and one O atom has moved 0.9 Å away from it. At a charge of 0, it has 1 O at 1.42 Å, and one O atom has moved 0.7 Å away from it. At a charge of +1, with one unpaired electron and 89% of the atoms' spin on two O, it has 1 O at 1.28 Å, and one O atom has moved 0.8 Å away from it. At a charge of +3, with one unpaired electron and 89% of the atoms' spin on two O, it has 2 O at 1.28 to 1.36 Å, and one O atom has moved 0.8 Å towards it. At a charge of +4, it has 2 O at 1.40 Å, and one O atom has moved 1.6 Å off its site.", "The defect's own relaxation in DD-RSH-CAM gained 0.50 eV at +4, 0.33 eV at +3, 0.36 eV at +2, 0.10 eV at +1, 0.12 eV at 0, 0.08 eV at −1 and 0.12 eV at −2.", "The following capture's numbers are only for information, and aren't settled, since one of its two states isn't counted as stable. At a charge of −2 the defect can capture a hole from the valence-band top, which frees 3.10 eV. The atoms then move, by 2.5 amu^½ Å in mass-weighted distance, and give 1.60 eV to phonons, so the emission peaks at 1.50 eV. Of that relaxation, 0.26 eV is the correction for the cell's size, mostly for the ions' polarisation beyond it. The motion and its forces are only those within the cell. By the forces that set off that motion, the phonons' mean energy is 63 meV, and so the Huang–Rhys factor is 25. That makes the band 0.75 eV wide at half its height in the cold, and 0.81 eV at 300 K. The two states' parabolas cross 0.35 eV up, which is the classical barrier to capture without light. Any error in DD-RSH-CAM's gap passes into these energies. This capture is at the level (−1/−2), 3.10 eV above the valence-band top and 2.43 eV below the conduction-band bottom. That isn't among the levels above, since the state at a charge of −1 misses being stable by 0.29 eV where it comes nearest. In that state, with one unpaired electron and 83% of the atoms' spin on two O, it has 1 O at 1.92 Å and 2 Ti at 1.93 to 1.97 Å, and one O atom has moved 0.7 Å away from it."]}, "run_times": {"this_property": ["Our DFT code, r²SCAN DFPT permittivity and Born charges with their ground state (68 atoms, 12 k-points, further k-points of its own for the field's response): 90 s on 16 vCPUs (AMD EPYC).", "Our DFT code, RPA@r²SCAN dielectric matrix at one q-point with its ground state (68 atoms, 1 k-point, 3,363 empty bands, 100 eV screening cutoff): 3.6 min on 16 vCPUs (AMD EPYC).", "Our DFT code, DD-RSH-CAM single point (68 atoms, 8 k-points): 6.4 min on 32 vCPUs (Intel Xeon).", "Our DFT code, DD-RSH-CAM's screened stand-in single point with band energies (68 atoms, 8 k-points, bands at 4 k-points): 10 min on 32 vCPUs (AMD EPYC).", "Our DFT code, r²SCAN single point (68 atoms, 12 k-points): 27 s on 4 vCPUs (Intel Xeon 6975P-C).", "Our DFT code, HSE06 single point with band energies (68 atoms, 8 k-points, bands at 4 k-points): 9.8 min on 32 vCPUs (Intel Xeon).", "Our DFT code, r²SCAN single point with band energies (68 atoms, 24 k-points, bands at 4 k-points): 56 s on 4 vCPUs (AMD EPYC 9R45).", "Our DFT code, r²SCAN DFPT Γ-point phonons, permittivity and Born charges with their ground state (68 atoms, 12 k-points, further k-points of its own for the field's response): 8.8 min on 16 vCPUs (AMD EPYC).", "pydefect, finite-size charge corrections, 139 runs: 2 to 7 s each on 4 vCPUs, summing to 6.8 min.", "Its runs, timed or not, include those on the perfect crystal, and the semilocal search for the defect's structures."]}}